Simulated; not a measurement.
{"formula": "Au4SnSb", "space_group": "C2/m", "property": "Mössbauer parameters", "of": {"nucleus": "121Sb"}, "method": {"name": "r²SCAN", "program": "dft", "known_error": "In our tests its isomer shifts missed 16 measured ones by 0.5 mm/s on average, and its quadrupole couplings missed 83 measured ones of various elements, three of them Sb's, by 10% in the median."}, "notes": ["The parameters are for atoms at rest. Velocities are for the γ ray of 37.13 keV. The coupling is eQVzz, for the ground level's tabulated quadrupole moment Q of −543 mb (Stone, IAEA, INDC(NDS)-0833, 2021).", "The isomer shift is against InSb, from the density at the nucleus by a straight line that is fitted to the measured shifts of 16 sites. In our tests that line put InSb itself at +0.47 mm/s, and not at zero. How well it ranks similar crystals hasn't been tested.", "Spin–orbit coupling is left out, which can move the gradients at and beside Au, Sn and Sb. In our tests it moved some heavy elements' by next to nothing, and Bi's in Bi₂Se₃ by over half.", "The remaining notes are on the crystal's structure and ground state.", "Another structure of this formula, one from Alexandria in space group P1, lies 24 meV per atom below the crystal."], "values": {"sites": {"Sb": {"isomer_shift_mm_per_s": -2.98, "quadrupole_coupling_mm_per_s": 1.2, "Vzz_1e21_V_per_m2": -2.73, "asymmetry": 0.73, "Vzz_axis": "towards a neighbouring Au"}}}, "structure": {"cell": {"a": 8.675, "b": 5.075, "c": 6.481, "beta": 117.12}, "sites": [["Au", "4i", 0.168, 0, 0.5047], ["Au", "4i", 0.3354, 0, 0.0057], ["Sn", "2a", 0, 0, 0], ["Sb", "2d", 0, 0.5, 0.5]], "relaxed_in": "r²SCAN", "starting_structure": "a calculated one from the Alexandria database"}, "ground_state": {"method": "r²SCAN", "program": "dft", "energy_above_hull_meV_per_atom": 73, "magnetic_order": "none"}, "notes_on_the_results": {"notes": ["By Löwdin's projections, Sb's valence shell holds 1.88 s and 3.32 p electrons, of which the p orbital along the axis of Vzz holds 1.09 electrons, and the two across it 1.11 each on average. These counts move charge from anions to cations, so they compare only between sites with like neighbours, and to about 0.03 electron. In our tests an imbalance of under 0.2 electron followed the gradient poorly. In a few test crystals an s electron was worth about −19 mm/s of shift, and a p electron +1."]}, "run_times": {"this_property": ["r²SCAN single point with electric field gradients, 2 runs (6 atoms): 12 s (1,536 k-points) and 25 s (3,072 k-points) on 16 vCPUs (AMD EPYC).", "r²SCAN single point (6 atoms, 720 k-points): 33 s on 4 vCPUs (AMD EPYC).", "Together these used 12 vCPU-minutes."]}}